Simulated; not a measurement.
{"material": "amorphous Ti₄₅Hf₃₁W₁₅Ta₉ oxide", "nominal_atomic_percent": {"Hf": 9.7, "O": 68.7, "Ta": 2.82, "Ti": 14.08, "W": 4.69}, "how_its_cells_were_made": "The learned potential PET-MAD-S 1.6 cooled 6 melts of about 99 atoms (starting temperature 3500 to 4400 K) at 76 to 96 K/ps, with its pressure corrected to DFT's, to 45% of their starting temperature, and then to 300 K in a few ps. VASP, in r²SCAN+rVV10 without spin, then relaxed each glass's atoms and volume at 0 K. Springs kept the hot anions from pairing. So fast a quench leaves more disorder than a real glass has, and the composition may really crystallise or unmix.", "cell": "Number 2 of 6. One cell's values scatter about the glass's.", "atoms_in_the_cell": {"Hf": 9, "O": 68, "Ta": 4, "Ti": 14, "W": 4}, "structure": {"method": "A learned potential's quench, last relaxed in r²SCAN+rVV10 by our DFT code.", "cubic_cell_side_angstrom": 10.87, "positions_angstrom": {"Hf": [[6.62, 4.9, 1.85], [6.94, 7.01, 7.95], [5.34, 4.47, 7.07], [7.74, 2.11, 0.11], [9.14, 4.59, 8.47], [6.63, 10.26, 9.35], [0.1, 1.36, 1.89], [2.14, 6.46, 3.59], [9.54, 1.0, 8.19]], "O": [[3.13, 4.8, 7.18], [4.62, 4.08, 5.18], [8.97, 6.71, 8.48], [7.94, 8.47, 6.75], [8.83, 4.36, 6.41], [7.78, 7.5, 4.22], [9.63, 4.92, 3.69], [10.2, 8.01, 0.14], [3.31, 1.9, 7.27], [10.03, 1.89, 3.73], [9.71, 9.43, 5.41], [4.72, 3.65, 8.96], [6.89, 6.54, 10.09], [1.87, 1.42, 0.89], [5.97, 2.47, 7.06], [2.08, 8.41, 3.88], [7.64, 0.43, 7.81], [1.73, 7.03, 9.94], [0.83, 0.0, 3.33], [8.49, 0.31, 10.08], [1.3, 5.86, 5.33], [9.62, 5.19, 10.5], [3.74, 0.2, 2.48], [6.0, 6.89, 2.25], [7.2, 2.32, 4.56], [6.16, 1.43, 9.86], [6.37, 10.64, 5.73], [5.09, 6.08, 8.34], [8.48, 0.0, 4.0], [5.76, 10.01, 0.29], [5.65, 8.34, 5.39], [0.28, 4.58, 7.91], [0.39, 6.25, 2.05], [0.04, 3.35, 1.5], [6.54, 5.98, 6.13], [6.89, 5.14, 3.87], [3.36, 1.25, 9.78], [8.33, 6.13, 1.45], [2.45, 4.36, 3.22], [1.96, 9.84, 9.38], [0.67, 1.54, 8.95], [8.94, 2.69, 9.25], [1.45, 3.06, 5.72], [0.77, 0.48, 6.14], [10.05, 9.88, 8.45], [4.21, 8.75, 2.19], [8.22, 3.5, 1.96], [9.21, 1.39, 6.25], [1.68, 9.06, 1.24], [6.63, 1.23, 1.92], [4.1, 6.41, 4.0], [6.8, 3.91, 10.86], [6.52, 9.58, 3.24], [3.3, 1.83, 4.26], [9.07, 1.22, 1.44], [7.1, 4.72, 8.32], [4.39, 7.86, 10.47], [5.13, 3.46, 2.47], [4.88, 5.38, 0.65], [5.93, 8.71, 8.2], [3.47, 10.5, 5.76], [0.71, 7.91, 7.5], [9.7, 6.72, 5.81], [3.46, 8.25, 7.34], [4.98, 10.87, 8.06], [8.02, 8.74, 10.02], [0.05, 10.82, 0.19], [2.73, 6.64, 1.55]], "Ta": [[9.88, 4.84, 1.83], [4.75, 9.46, 6.7], [5.49, 10.53, 2.03], [7.64, 9.26, 4.88]], "Ti": [[4.74, 1.8, 8.63], [8.63, 6.85, 10.59], [2.09, 8.19, 8.54], [5.92, 6.75, 4.27], [9.83, 8.13, 6.83], [5.64, 5.03, 9.84], [2.33, 9.81, 2.78], [10.31, 0.38, 4.9], [8.51, 5.46, 5.06], [9.64, 9.67, 10.19], [8.17, 1.72, 3.17], [2.49, 1.19, 5.92], [1.06, 7.45, 0.68], [7.18, 1.38, 6.19]], "W": [[1.5, 4.59, 6.58], [3.88, 3.43, 3.73], [4.42, 7.25, 1.19], [1.69, 0.66, 10.1]]}}, "density": {"method": "The volume that VASP's r²SCAN+rVV10 gave after the learned potential's quench.", "known_error": "It was 4% from the measured density (root mean square) in 45 oxide glasses and dense films.", "g_per_cm3": 6.24}, "thermal_conductivity": {"method": "Calculated by the harmonic theory of Allen and Feldman, in r²SCAN+rVV10 without spin, by our plane-wave PAW DFT code. That relaxed the cell's atoms again at its volume, to 0.003 eV/Å, and found its force constants by perturbation theory, at 500 eV and Γ. They were interpolated to 4×4×4 wavevectors, with the long-ranged forces of the Born charges. A mode's diffusivity sums its couplings to the others by the heat flux, and we gave that sum's delta function a Gaussian's standard deviation of 1.2 meV, which is four spacings of the lower half of the modes. The modes have Bose–Einstein statistics, and the structure is frozen at every temperature. Anharmonicity, the long free paths of sound waves, any electrons' heat and a film's interfaces are left out.", "known_error": "It usually reads low, and it failed its check on films. For about 55 bulk oxide glasses at room temperature, it gave a median 0.8 of the measured value, and 0.65 to 1.1 for eight in ten. About a quarter of those were measured as diffusivities, which we multiplied by our own heat capacities. For 19 oxide and nitride films the median was 0.8 too, but that range was 0.5 to 1.6, and it predicted the changes between one laboratory's films no better than assuming none. In–Zn and In–Ga–Zn oxides read 0.45 to 0.75, and no oxide of Hf or Zr could be checked. Other temperatures are nearly unchecked, and the cold values can be much lower still, as Si₃N₄'s was at 100 K.", "at_300_k_w_per_m_k": 0.75, "along_x_y_and_z_at_300_k_w_per_m_k": [0.753, 0.733, 0.765], "by_temperature_w_per_m_k": {"100 K": 0.355, "150 K": 0.499, "200 K": 0.609, "250 K": 0.69, "300 K": 0.75, "400 K": 0.829, "500 K": 0.874, "600 K": 0.902}}, "dielectric_response": {"method": "Perturbation theory in r²SCAN+rVV10 by our DFT code, on a shifted 2×2×2 mesh, with the ions' part from the harmonic modes at Γ. One soft mode can dominate that part in a cell.", "known_error": "These weren't themselves checked against measurements. In 356 oxide cells both constants were a median 2% above those of a method in VASP, whose static constant erred by about 25% against measured oxides. That one was 1.6 to 1.8 times too high for five of nine films with much La or Zr, and only 0.4 to 0.6 of the four highest measured constants, those of Nb₂O₅, SrTa₂O₆, LaLuO₃ and a bismuth borate.", "electronic_dielectric_constant": 4.57, "static_dielectric_constant": 23.3, "mean_born_charges_e": {"Hf": 5.26, "O": -2.44, "Ta": 6.22, "Ti": 5.23, "W": 5.15}}, "run_times": ["r²SCAN+rVV10 relaxation, perturbation theory with a field and Allen–Feldman sums in our DFT code (99 atoms): 689 s on 16 vCPUs (AMD EPYC)."]}